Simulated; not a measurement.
{"formula": "NaMn(CN)3", "space_group": "R-3", "property": "orbital make-up of the electronic states", "method": {"name": "r²SCAN, with Löwdin's projections of the states", "program": "our DFT code", "known_error": "In our tests on 61 crystals, our DFT code and VASP agreed within 0.05 eV on a centre and 1 point on a share nine times in ten, but another choice of orbitals often changes a share by 10 to 60% of itself, and typically moves a centre by 0.1 eV, or by 0.3 for an early metal's d and 0.7 for a metal's p."}, "notes": ["Our DFT code projects the states on free atoms' orbitals, made orthogonal by Löwdin's method, and our own script averages over energy, so counts and shares are approximate.", "A shell's centre is the mean energy of the middle 80% of its filled states, over all its element's atoms, and its marks are the means around their 10% and 90% points. Its count includes its share of the bonds, so a formally empty shell has one too.", "What a shell has below the lowest energy that is counted, as in the 2s bands of N, O and F, is left out, so its count can be short.", "Energies are from the valence-band top, and states are counted down to −12 eV. A shell may have gaps between its marks, so its centre is a mean and needn't be a level. Weight in a distant band can pull a mark far out, and the centre too.", "The shares of the highest filled and the lowest empty state are means over any states that are degenerate with them. Those within 0.3 eV can differ, since a flatter band nearby can outweigh that state.", "The rest of the states lies in shells that aren't named, such as most elements' outer s, or in no orbital, as between the atoms. Most metals' empty p shells aren't projected on, so their neighbours' counts and shares take in part of that weight.", "The remaining notes are on the crystal's structure and ground state.", "r²SCAN can choose the wrong magnetic order, or give one to a crystal that really has none."], "caution": "The crystal's structure or ground state is in some doubt; see the notes after the results.", "values": {"filled_shells": {"Mn 3d": {"electrons_per_atom": 5.5, "centre_eV": -2.31, "lower_mark_eV": -5.8, "upper_mark_eV": -0.3}, "C 2p": {"electrons_per_atom": 2.4, "centre_eV": -4.66, "lower_mark_eV": -7.2, "upper_mark_eV": -3.2}, "N 2p": {"electrons_per_atom": 3.8, "centre_eV": -4.66, "lower_mark_eV": -7.3, "upper_mark_eV": -2.6}}, "shares_within_0.3_eV_of_the_valence_band_top_percent": {"Mn 3d": 70, "N 2p": 25, "C 2p": 3, "the rest": 2}, "shares_within_0.3_eV_of_the_conduction_band_bottom_percent": {"Mn 3d": 64, "N 2p": 26, "C 2p": 7, "the rest": 3}, "shares_of_the_highest_filled_state_percent": {"Mn 3d": 72, "N 2p": 22, "C 2p": 3, "the rest": 3}, "shares_of_the_lowest_empty_state_percent": {"Mn 3d": 62, "N 2p": 26, "C 2p": 9, "the rest": 2}}, "structure": {"cell": {"a": 6.435, "c": 19.469}, "sites": [["Na", "6c", 0, 0, 0.1861], ["Mn", "3a", 0, 0, 0], ["Mn", "3b", 0, 0, 0.5], ["C", "18f", 0.0284, 0.2488, 0.0608], ["N", "18f", 0.0051, 0.2863, 0.437]], "relaxed_in": "r²SCAN", "starting_structure": "a measured one from the Crystallography Open Database"}, "ground_state": {"method": "r²SCAN", "program": "our DFT code", "energy_above_hull_meV_per_atom": 196, "magnetic_order": "antiferromagnetic", "kind_of_order_is_decided_in_this_method": false}, "notes_on_the_results": {"notes": ["The remaining notes are on the crystal's structure and ground state.", "The magnetic order is undecided, since the lowest states are too close to rank with confidence.", "In its magnetic order, a distortion strains the crystal by up to 0.9% and shifts atoms by up to 0.04 Å, which is averaged out in the structure that is given.", "Without a U, the gap in r²SCAN of a compound with moments on an open d shell can be several times too narrow."]}, "run_times": {"this_property": ["Our DFT code, r²SCAN single point with density of states (32 atoms, 60 k-points, 432-point k-mesh for the density of states, spin-polarised): 2.2 min on 16 vCPUs (AMD EPYC)."]}}